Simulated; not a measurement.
{"formula": "Ba2Pd4PtSn3", "space_group": "P-4m2", "property": "relaxed structure and formation energy", "method": {"name": "r²SCAN", "program": "our DFT code", "known_error": "On alloys and other crystals with few anions or none in our tests, it missed measured formation enthalpies by 0.05 eV per atom and volumes by 1.5% on average. Its competing phases and elements may have used any of our builds. Put on one zero, their energies agreed within 0.13 meV per atom in nine of ten, but about one magnetic run in fifty ended in another state."}, "notes": ["A learned potential took the relaxation's first steps, and DFT finished it. No distortion of lower symmetry was looked for, except any that an order of spins or orbitals brings, so the crystal may be unstable against one.", "The values with spin–orbit coupling rest on a further run, with no atom moved. All the others leave it out. In our tests on six compounds, our DFT code and VASP differed by 0.01 eV per atom on average in the coupling's effect on the formation energy.", "The hull is built from a list of measured and predicted phases of these elements, in the same method. Most of those were relaxed by a learned potential and then loosely by DFT, which in a few left the potential's cell as it was.", "In our tests the cohesive energies of 22 transition metals missed by 0.4 eV per atom on average, and a compound carries its elements' errors in proportion.", "The states at the Fermi level are averaged over about 0.1 eV.", "A label such as Pd1 counts that element's sites, in the structure's order.", "The formation energy is relative to bcc Ba, fcc Pd (ferromagnetic in r²SCAN, unlike the real metal; the moments lower that metal by about 10 meV per Pd atom), fcc Pt and grey Sn.", "Our list of phases has no other structure of this formula, so none was compared.", "r²SCAN puts grey tin, the reference for Sn, about 0.1 eV per atom too far below white tin, the metal (against the real difference in Mehl et al., arXiv:2010.07168). So a metal's formation energy can be about 0.1 eV too high for each Sn atom, as our fit to measured intermetallics also finds, with a wide scatter. That changes its energy above the hull only where elemental Sn is a competing phase."], "structure": {"cell": {"a": 4.624, "c": 11.029}, "sites": [["Ba", "2g", 0, 0.5, 0.2603], ["Pd", "1a", 0, 0, 0], ["Pd", "1b", 0.5, 0.5, 0], ["Pd", "2g", 0, 0.5, 0.634], ["Pt", "1c", 0.5, 0.5, 0.5], ["Sn", "1d", 0, 0, 0.5], ["Sn", "2g", 0, 0.5, 0.879]], "relaxed_in": "r²SCAN", "before_relaxation": {"source": "a calculated one from the Alexandria database", "space_group": "P-4m2", "cell": {"a": 4.71, "c": 10.906}, "sites": [["Ba", "2g", 0, 0.5, 0.2582], ["Pd", "1a", 0, 0, 0], ["Pd", "1b", 0.5, 0.5, 0], ["Pd", "2g", 0, 0.5, 0.6327], ["Pt", "1c", 0.5, 0.5, 0.5], ["Sn", "1d", 0, 0, 0.5], ["Sn", "2g", 0, 0.5, 0.8813]]}}, "values": {"formation_energy_eV_per_atom": -0.658, "energy_above_hull_meV_per_atom": 96, "cohesive_energy_eV_per_atom": 4.25, "band_gap_eV": 0.0, "states_at_fermi_level_per_eV_per_atom": 0.61, "unenhanced_sommerfeld_coefficient_mJ_per_K2_per_mol_of_atoms": 1.43, "density_g_per_cm3": 8.81, "volume_Å3_per_atom": 23.58, "magnetic_order": "none", "formation_energy_with_spin_orbit_eV_per_atom": -0.647, "band_gap_with_spin_orbit_eV": 0.0, "states_at_fermi_level_with_spin_orbit_per_eV_per_atom": 0.63, "dimensions_of_bonding": 3, "is_polar": false, "nearest_neighbours_Å": {"Pd–Sn": 2.67, "Pd–Pt": 2.74, "Ba–Pd": 3.47}, "neighbours": {"Ba": "8 Pd (4 at 3.47 and 4 at 3.69 Å), 2 Pt at 3.51 Å and 6 Sn (2 at 3.51 and 4 at 3.61 Å) [1 more Sn at 4.21 Å]", "Pd1 and Pd2": "4 Sn at 2.67 Å, 4 Pd at 3.27 Å and 4 Ba at 3.69 Å", "Pd3": "3 Sn (1 at 2.70 and 2 at 2.74 Å), 2 Pt at 2.74 Å and 4 Ba at 3.47 Å", "Pt": "4 Pd at 2.74 Å, 4 Sn at 3.27 Å and 4 Ba at 3.51 Å [distorted cuboctahedron]", "Sn1": "4 Pd at 2.74 Å, 4 Pt at 3.27 Å and 4 Ba at 3.51 Å [distorted cuboctahedron]", "Sn2": "5 Pd (4 at 2.67 and 1 at 2.70 Å) and 4 Ba at 3.61 Å [1 more Ba at 4.21 Å]"}, "lowest_mixture_of_other_formulas": [{"formula": "BaPd2Sn", "space_group": "Pmmn", "share_of_atoms": 0.444, "formation_energy_eV_per_atom": -0.755, "structure_is_from": "Alexandria"}, {"formula": "BaPdPtSn2", "space_group": "P4/nmm", "share_of_atoms": 0.389, "formation_energy_eV_per_atom": -0.829, "structure_is_by_analogy": true}, {"formula": "Pd3Sn", "space_group": "Pm-3m", "share_of_atoms": 0.133, "formation_energy_eV_per_atom": -0.5, "structure_is_from": "the Materials Project"}, {"formula": "BaPt2", "space_group": "Fd-3m", "share_of_atoms": 0.033, "formation_energy_eV_per_atom": -0.863, "structure_is_from": "the Materials Project"}], "energy_above_that_mixture_meV_per_atom": 96}, "notes_on_the_results": {"notes": ["No lower state came from starting with parallel spins."]}, "run_times": {"relaxation_and_ground_state": ["The learned potential PET-MAD, first guess at the structure, which DFT may not use (10 atoms): 15 s on 4 vCPUs (AMD EPYC).", "Our DFT code, r²SCAN single point, 5 runs (10 atoms): from 16 s (128 k-points, light settings) to 41 s (384 k-points) on 4 vCPUs (Intel Xeon), summing to 2.3 min.", "Our DFT code, r²SCAN relaxation (10 atoms, 192 k-points, 5 steps): 24 s on 16 vCPUs (Intel Xeon).", "Our DFT code, r²SCAN single point with band energies (10 atoms, 196 k-points, bands at 111 k-points): 17 s on 16 vCPUs (AMD EPYC).", "Our DFT code, r²SCAN single point with density of states (10 atoms, 147 k-points, 1,176-point k-mesh for the density of states): 29 s on 16 vCPUs (Intel Xeon).", "Our DFT code, r²SCAN+SOC single point with density of states (10 atoms, 147 k-points, 1,176-point k-mesh for the density of states): 60 s on 16 vCPUs (AMD EPYC).", "Together these used 45 vCPU-minutes."]}}